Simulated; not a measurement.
{"formula": "Co2FeF6", "space_group": "P4_2/mnm", "property": "lattice thermal conductivity", "of": {"temperature_K": 600}, "method": {"name": "the phonons' Boltzmann equation with three-phonon, four-phonon and isotope scattering but none by spins, and wave-like tunnelling between branches, on forces from r²SCAN+U", "program": "The DFT code, phono3py 4.13 and FourPhonon 1.3, with our own scripts for the force constants", "known_error": "In our tests near 300 K, some in PBEsol, crystals that were too anharmonic for this method or had imaginary modes came out at 0.3 to 4 times the measured value."}, "notes": ["The crystal is taken as perfectly ordered, and any mixing of its elements on one kind of site, as in a solid solution, would usually lower the conductivity, and greatly if their masses differ widely.", "The forces are those of the antiferromagnetic state that was calculated, at 0 K. Heat that the spins carry is left out, and so is their scattering of phonons. That scattering would lower the lattice's part, above all where the spins are disordered. In our test at 300 K, MnF₂, MnO and MnTe, and NiO and Fe₂O₃ with a U, came out at 0.7 to 1.4 times their measured conductivities, but Cr₂O₃ at 3.4 times.", "An element's sites are numbered in the order in which the structure lists them.", "Wavevectors q are in the reciprocal axes of the conventional cell.", "The remaining notes are on the crystal's structure and ground state.", "In our tests on five chlorides and bromides, the gap in r²SCAN with a U was up to 1.5 eV too narrow. We have tested no fluoride, whose gap may be several eV too narrow.", "r²SCAN+U can choose the wrong magnetic order, or give one to a crystal that really has none."], "caution": "Some of these results are doubtful; see the notes after them.", "structure": {"cell": {"a": 4.693, "c": 9.689}, "sites": [["Co", "4e", 0, 0, 0.3332], ["Fe", "2a", 0, 0, 0], ["F", "4f", 0.3043, 0.3043, 0], ["F", "8j", 0.3024, 0.3024, 0.3305]], "relaxed_in": "r²SCAN+U (U = 2.3 eV on Co and 2.5 eV on Fe)", "starting_structure": "a guess, made by putting other elements into another crystal's structure, and relaxing or resizing it with learned potentials"}, "values": {"conductivity_W_per_m_K": null}, "ground_state": {"method": "r²SCAN+U", "program": "dft", "energy_above_hull_meV_per_atom": 2, "magnetic_order": "antiferromagnetic"}, "notes_on_the_results": {"notes": ["Those differ slightly, which adds to the error of any difference between the runs, and can by itself fail a check.", "The conductivity isn't settled, since in displacements as large as thermal motion's at 600 K the cubic forces are 31.3% of the harmonic ones, and we trust force constants of the lattice at rest only up to 30%. Its phonons' widths are on average 6.4% of their frequencies. The fitted force constants give no imaginary phonon.", "The solution itself came to 3.96 W/(m K), as a mean over directions. That and the figures below may be far off, and count as no values. In our tests, crystals that were too anharmonic mostly came out at 0.4 to 0.9 times their measured conductivities, but CuI at 4 times. The force constants were fitted to the forces in 66 randomly displaced supercells, with Born charges found by perturbation theory with PBEsol+U, on the crystal as relaxed in that, with a U of 3.32 eV on Co and 3.5 eV on Fe.", "By direction, the solution came to 3.47 W/(m K) in the plane of a and b, and 4.92 along c.", "The heat capacity is 3.35 MJ/(m³ K). In displacements as large as classical thermal motion's, the cubic forces are 31% of the harmonic ones. The strongest bonds set that figure, which says little of a loosely held atom. Over all the modes, most of which carry little heat, the phonons' widths are on average 6.4% of their frequencies. Four-phonon collisions make 22% of the scattering of those that carry the heat.", "Half of the heat is carried by phonons below 79 cm⁻¹, and nine tenths below 203, in a spectrum that reaches 527. Half is carried by free paths of over 7.5 nm, in modes that hold 1.9% of the heat capacity. Half is carried by phonons that are faster than 2.8 km/s, and half by those that live longer than 2.1 ps. These medians follow whichever modes still carry the heat, so more scattering can raise them.", "By frequency, in steps of 50 cm⁻¹ from zero, the shares of the heat are 28, 36, 16, 9, 4 and 4%, with 3% above 300. By branch, counted from the lowest at each wavevector, the first 6 carry 25, 19, 14, 4, 4 and 3%, and the other 48 together 32%.", "These are the 8 modes with the largest shares of the heat on this mesh of 405 wavevectors, each with its number of equivalent wavevectors, its frequency, speed and lifetime, and their joint share: branch 3 at q = (1/9, 0, 1/5), ×8, 63 cm⁻¹, 6.0 km/s, 5.4 ps, 3.7%; branch 1 at q = (1/9, 0, 1/5), ×8, 27 cm⁻¹, 2.6 km/s, 22 ps, 3.0%; branch 3 at q = (0, 0, 1/5), ×2, 46 cm⁻¹, 6.6 km/s, 13 ps, 2.8%; branch 1 at q = (1/9, 0, 0), ×4, 22 cm⁻¹, 2.8 km/s, 24 ps, 2.3%; branch 3 at q = (1/9, 0, 0), ×4, 42 cm⁻¹, 5.2 km/s, 7.1 ps, 2.3%; branch 2 at q = (1/9, 0, 0), ×4, 35 cm⁻¹, 4.3 km/s, 9.7 ps, 2.1%; branch 2 at q = (1/9, 0, 1/5), ×8, 39 cm⁻¹, 3.9 km/s, 7.3 ps, 2.1%; branch 1 at q = (2/9, 1/9, 0), ×8, 44 cm⁻¹, 5.3 km/s, 4.3 ps, 1.8%. The modes nearest Γ also stand for the longer waves that the mesh misses, so their shares, and those of the lowest frequencies, depend on the mesh. The four-phonon rates are sampled at random, so the lifetime and share of a mode that is scattered mostly that way can be far off.", "It would be 25% higher without four-phonon scattering, the same with one isotope of each element, and the same by relaxation times. Tunnelling between modes gives 20% of it, or 0.79 W/(m K), which is left out of the shares of the heat above. Our own correction for the longest sound waves, which phono3py's mesh samples poorly, gives 8% of the conductivity. In grains of 100 nm, whose walls scatter every phonon, it is 3.51 W/(m K), or 89% as much. That includes 0.79 W/(m K) of tunnelling, which was calculated again with the walls' scattering added to the modes' widths. Of the heat in those grains, tunnelling aside, half is carried below 86 cm⁻¹ and nine tenths below 214, and the lowest three branches carry 52%. With tunnelling, the conductivity within such a grain is 3.09 W/(m K) along a, 3.09 along b and 4.34 along c. Tunnelling isn't calculated again for the mean values without four-phonon scattering and with one isotope of each element, but is held at 0.79 W/(m K).", "By the fitted force constants, the lowest optical mode at Γ is 57 cm⁻¹, moving the atoms mostly perpendicular to c, with 100% of its kinetic energy on F (69% on F2 and 31% on F1); and the lowest mode of the waves that double the cell, at Z, is 48 cm⁻¹, moving the atoms mostly perpendicular to c, with 41% of its kinetic energy on Co, 39% on F (27% on F2 and 12% on F1) and 21% on Fe. A mode can be low because its atoms are heavy, so these shares needn't show which atom is held most loosely.", "At 600 K its phonons are strongly damped. Heat then also shifts their frequencies, which is left out, and can change the value by a third or more.", "A separate calculation of its harmonic spectrum, by frozen waves, found no imaginary mode at its own wavevectors."]}, "run_times": {"this_property": ["Drawing of randomly displaced supercells: 3 s on 4 vCPUs (AMD EPYC).", "r²SCAN+U single point, 69 runs (spin-polarised): from 43 s (72 atoms, 6 k-points) to 7.4 min (90 atoms, 8 k-points) on 16 vCPUs, summing to 3.1 h.", "r²SCAN+U single point (90 atoms, 3 k-points, spin-polarised): 32 min on 16 vCPUs (Intel Xeon).", "PBEsol+U single point, 5 runs (18 atoms, spin-polarised): from 18 s (32 k-points, light settings) to 55 s (192 k-points) on 4 vCPUs (Intel Xeon), summing to 2.9 min.", "PBEsol+U search for the lowest filling of the orbitals, 2 runs (18 atoms, 18 k-points, spin-polarised, light settings): 18 s to 2.9 min each on 4 vCPUs.", "PBEsol+U relaxation (18 atoms, 75 k-points, spin-polarised, 5 steps): 17 s on 16 vCPUs (Intel Xeon).", "PBEsol+U single point with band energies, 2 runs (18 atoms, 192 k-points, spin-polarised): 11 s (bands at 87 k-points) and 13 s (bands at 23 k-points) on 16 vCPUs.", "PBEsol+U DFPT permittivity and Born charges with their ground state (18 atoms, 64 k-points, further k-points of its own for the field's response, spin-polarised): 3.5 min on 16 vCPUs (Intel Xeon).", "phono3py and FourPhonon, phonon Boltzmann transport with three-phonon scattering and randomly sampled four-phonon processes, after a fit of force constants to given forces (18 atoms, 405 three-phonon q-points): 3.0 min on 16 vCPUs (AMD EPYC).", "Together these used 61 vCPU-hours."]}}